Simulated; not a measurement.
{"series": "A molecule breaks one of a surface atom's bonds (the etchant: H₂O; the surface: Si₀.₅Ge₀.₅(100)-(2×1), with one H on each dimer atom; the site: 5; the bond: to *Ge (a back bond); the atom's end groups: (OH)₂; the atom's bonds to the solid: 2; the earlier steps: 1 × H₂O)", "what_changes": "the proton's relay", "about": "These values are gathered from the members' own records, and the series may have further members that aren't given here. A pair of members is compared in the methods that have both. The methods disagree on it if two put it in opposite orders, each by more than any stated margin, and it's otherwise too close to tell if one is within that margin. Signs are counted likewise. A percentage is null where the mean size is within the margin. Agreement between methods doesn't show that they're right.", "quantities": [{"quantity": "the barrier from the lowest earlier minimum on the surface to the saddle, in eV", "methods_and_checks": ["Plane-wave PAW DFT on slabs in VASP 6.6.1, with no zero-point terms. A learned potential proposed the structures, r²SCAN+rVV10 converged them, and any other method is a single point on those. Where 17 saddles from the same search were set against experiments, mostly for small molecules on silicon and metals, r²SCAN+rVV10's energy from the gas was off by 0.38 eV on average (70% of their mean size), and too low in 16. Against seven measured activation energies of eliminations from silanes, halodisilanes and germanes in the gas, r²SCAN+rVV10 with zero-point terms was off by 0.18 eV on average (8%), and missed our mark on the changes between like reactions (0.28 eV off, or about 100% of their mean size). On those molecules ωB97M-V (7%) and CCSD(T) (5%) met our marks. The highest step of one atom's removal didn't predict the measured activation energies of eight whole etches of Si and SiO₂, and missed our mark. Three of those, all by halogens or their atoms, had a stage for which no path to a stable product was found, and the other five were off by 0.8 eV on average (about 80%). These checks, and any counts of repeated searches, are from calculations in our DFT code, another code. The quickest 26 of 28 steps that were searched afresh in both codes had the same sort of outcome, though in one a search found only a part of the path. Their r²SCAN+rVV10 barriers and other energies differed by a mean 0.018 eV (under 2%), and by at most 0.05 eV but for two reaction energies (0.13 and 0.28 eV), whose searches probably found different products. The other 2 weren't compared. RPBE has no dispersion term, so can put a state that dispersion binds, as it does a large adsorbed molecule, far too high. The methods' agreement is therefore also counted without it. A value “on a cluster” is a hybrid's on the slab, corrected to the named method on a cluster that is cut from it, and so isn't independent of that hybrid's."], "members": [{"member": "H₂O", "note": "Its own record lists a doubt.", "r²SCAN+rVV10": 2.17, "HSE06-D3(BJ)": 2.36, "rev-vdW-DF2": 2.19, "RPBE": 2.45, "ωB97M-V on a cluster": 2.4}, {"member": "none", "note": "Its own record lists a doubt.", "r²SCAN+rVV10": 1.65, "HSE06-D3(BJ)": 1.78, "rev-vdW-DF2": 1.66, "RPBE": 1.74, "ωB97M-V on a cluster": 1.81}], "agreement": {"margin": 0.03, "all methods but RPBE and ωB97M-V on a cluster": {"on_each_member's_sign": {"agree": 2, "disagree": 0}, "on_each_pair's_order": {"agree": 1, "disagree": 0}}, "all methods": {"on_each_member's_sign": {"agree": 2, "disagree": 0}, "on_each_pair's_order": {"agree": 1, "disagree": 0}}, "HSE06-D3(BJ) against r²SCAN+rVV10": {"on_each_member's_sign": {"agree": 2, "disagree": 0}, "on_each_pair's_order": {"agree": 1, "disagree": 0}, "mean_difference": 0.16, "mean_absolute_difference_as_percent_of_the_mean_size": 8.4, "mean_absolute_difference_in_changes_between_members_as_percent_of_their_mean_size": 11.5}, "rev-vdW-DF2 against r²SCAN+rVV10": {"on_each_member's_sign": {"agree": 2, "disagree": 0}, "on_each_pair's_order": {"agree": 1, "disagree": 0}, "mean_difference": 0.015, "mean_absolute_difference_as_percent_of_the_mean_size": 0.8, "mean_absolute_difference_in_changes_between_members_as_percent_of_their_mean_size": 1.9}, "RPBE against r²SCAN+rVV10": {"on_each_member's_sign": {"agree": 2, "disagree": 0}, "on_each_pair's_order": {"agree": 1, "disagree": 0}, "mean_difference": 0.185, "mean_absolute_difference_as_percent_of_the_mean_size": 9.7, "mean_absolute_difference_in_changes_between_members_as_percent_of_their_mean_size": 36.5}, "ωB97M-V on a cluster against r²SCAN+rVV10": {"on_each_member's_sign": {"agree": 2, "disagree": 0}, "on_each_pair's_order": {"agree": 1, "disagree": 0}, "mean_difference": 0.195, "mean_absolute_difference_as_percent_of_the_mean_size": 10.2, "mean_absolute_difference_in_changes_between_members_as_percent_of_their_mean_size": 13.5}}}, {"quantity": "the largest rise on the whole way from the reactants to the products, any desorption included, in eV", "methods_and_checks": ["Plane-wave PAW DFT on slabs in VASP 6.6.1, with no zero-point terms. A learned potential proposed the structures, r²SCAN+rVV10 converged them, and any other method is a single point on those. Where 17 saddles from the same search were set against experiments, mostly for small molecules on silicon and metals, r²SCAN+rVV10's energy from the gas was off by 0.38 eV on average (70% of their mean size), and too low in 16. Against seven measured activation energies of eliminations from silanes, halodisilanes and germanes in the gas, r²SCAN+rVV10 with zero-point terms was off by 0.18 eV on average (8%), and missed our mark on the changes between like reactions (0.28 eV off, or about 100% of their mean size). On those molecules ωB97M-V (7%) and CCSD(T) (5%) met our marks. The highest step of one atom's removal didn't predict the measured activation energies of eight whole etches of Si and SiO₂, and missed our mark. Three of those, all by halogens or their atoms, had a stage for which no path to a stable product was found, and the other five were off by 0.8 eV on average (about 80%). These checks, and any counts of repeated searches, are from calculations in our DFT code, another code. The quickest 26 of 28 steps that were searched afresh in both codes had the same sort of outcome, though in one a search found only a part of the path. Their r²SCAN+rVV10 barriers and other energies differed by a mean 0.018 eV (under 2%), and by at most 0.05 eV but for two reaction energies (0.13 and 0.28 eV), whose searches probably found different products. The other 2 weren't compared. RPBE has no dispersion term, so can put a state that dispersion binds, as it does a large adsorbed molecule, far too high. The methods' agreement is therefore also counted without it. A value “on a cluster” is a hybrid's on the slab, corrected to the named method on a cluster that is cut from it, and so isn't independent of that hybrid's."], "members": [{"member": "H₂O", "note": "Its own record lists a doubt.", "r²SCAN+rVV10": 2.17, "HSE06-D3(BJ)": 2.36, "rev-vdW-DF2": 2.19, "RPBE": 2.45, "ωB97M-V on a cluster": 2.4}, {"member": "none", "note": "Its own record lists a doubt.", "r²SCAN+rVV10": 1.65, "HSE06-D3(BJ)": 1.78, "rev-vdW-DF2": 1.66, "RPBE": 1.74, "ωB97M-V on a cluster": 1.81}], "agreement": {"margin": 0.03, "all methods but RPBE and ωB97M-V on a cluster": {"on_each_member's_sign": {"agree": 2, "disagree": 0}, "on_each_pair's_order": {"agree": 1, "disagree": 0}}, "all methods": {"on_each_member's_sign": {"agree": 2, "disagree": 0}, "on_each_pair's_order": {"agree": 1, "disagree": 0}}, "HSE06-D3(BJ) against r²SCAN+rVV10": {"on_each_member's_sign": {"agree": 2, "disagree": 0}, "on_each_pair's_order": {"agree": 1, "disagree": 0}, "mean_difference": 0.16, "mean_absolute_difference_as_percent_of_the_mean_size": 8.4, "mean_absolute_difference_in_changes_between_members_as_percent_of_their_mean_size": 11.5}, "rev-vdW-DF2 against r²SCAN+rVV10": {"on_each_member's_sign": {"agree": 2, "disagree": 0}, "on_each_pair's_order": {"agree": 1, "disagree": 0}, "mean_difference": 0.015, "mean_absolute_difference_as_percent_of_the_mean_size": 0.8, "mean_absolute_difference_in_changes_between_members_as_percent_of_their_mean_size": 1.9}, "RPBE against r²SCAN+rVV10": {"on_each_member's_sign": {"agree": 2, "disagree": 0}, "on_each_pair's_order": {"agree": 1, "disagree": 0}, "mean_difference": 0.185, "mean_absolute_difference_as_percent_of_the_mean_size": 9.7, "mean_absolute_difference_in_changes_between_members_as_percent_of_their_mean_size": 36.5}, "ωB97M-V on a cluster against r²SCAN+rVV10": {"on_each_member's_sign": {"agree": 2, "disagree": 0}, "on_each_pair's_order": {"agree": 1, "disagree": 0}, "mean_difference": 0.195, "mean_absolute_difference_as_percent_of_the_mean_size": 10.2, "mean_absolute_difference_in_changes_between_members_as_percent_of_their_mean_size": 13.5}}}, {"quantity": "the saddle's energy from the gas, in eV", "methods_and_checks": ["Plane-wave PAW DFT on slabs in VASP 6.6.1, with no zero-point terms. A learned potential proposed the structures, r²SCAN+rVV10 converged them, and any other method is a single point on those. Where 17 saddles from the same search were set against experiments, mostly for small molecules on silicon and metals, r²SCAN+rVV10's energy from the gas was off by 0.38 eV on average (70% of their mean size), and too low in 16. Against seven measured activation energies of eliminations from silanes, halodisilanes and germanes in the gas, r²SCAN+rVV10 with zero-point terms was off by 0.18 eV on average (8%), and missed our mark on the changes between like reactions (0.28 eV off, or about 100% of their mean size). On those molecules ωB97M-V (7%) and CCSD(T) (5%) met our marks. The highest step of one atom's removal didn't predict the measured activation energies of eight whole etches of Si and SiO₂, and missed our mark. Three of those, all by halogens or their atoms, had a stage for which no path to a stable product was found, and the other five were off by 0.8 eV on average (about 80%). These checks, and any counts of repeated searches, are from calculations in our DFT code, another code. The quickest 26 of 28 steps that were searched afresh in both codes had the same sort of outcome, though in one a search found only a part of the path. Their r²SCAN+rVV10 barriers and other energies differed by a mean 0.018 eV (under 2%), and by at most 0.05 eV but for two reaction energies (0.13 and 0.28 eV), whose searches probably found different products. The other 2 weren't compared. RPBE has no dispersion term, so can put a state that dispersion binds, as it does a large adsorbed molecule, far too high. The methods' agreement is therefore also counted without it. A value “on a cluster” is a hybrid's on the slab, corrected to the named method on a cluster that is cut from it, and so isn't independent of that hybrid's."], "members": [{"member": "H₂O", "note": "Its own record lists a doubt.", "r²SCAN+rVV10": 1.07, "HSE06-D3(BJ)": 1.34, "rev-vdW-DF2": 1.17, "RPBE": 2.04, "ωB97M-V on a cluster": 1.4}, {"member": "none", "note": "Its own record lists a doubt.", "r²SCAN+rVV10": 1.13, "HSE06-D3(BJ)": 1.31, "rev-vdW-DF2": 1.18, "RPBE": 1.55, "ωB97M-V on a cluster": 1.35}], "agreement": {"margin": 0.03, "all methods but RPBE and ωB97M-V on a cluster": {"on_each_member's_sign": {"agree": 2, "disagree": 0}, "on_each_pair's_order": {"agree": 0, "disagree": 0, "too_close_to_tell": 1}}, "all methods": {"on_each_member's_sign": {"agree": 2, "disagree": 0}, "on_each_pair's_order": {"agree": 0, "disagree": 1}}, "HSE06-D3(BJ) against r²SCAN+rVV10": {"on_each_member's_sign": {"agree": 2, "disagree": 0}, "on_each_pair's_order": {"agree": 0, "disagree": 0, "too_close_to_tell": 1}, "mean_difference": 0.225, "mean_absolute_difference_as_percent_of_the_mean_size": 20.5, "mean_absolute_difference_in_changes_between_members_as_percent_of_their_mean_size": 150.0}, "rev-vdW-DF2 against r²SCAN+rVV10": {"on_each_member's_sign": {"agree": 2, "disagree": 0}, "on_each_pair's_order": {"agree": 0, "disagree": 0, "too_close_to_tell": 1}, "mean_difference": 0.075, "mean_absolute_difference_as_percent_of_the_mean_size": 6.8, "mean_absolute_difference_in_changes_between_members_as_percent_of_their_mean_size": 83.3}, "RPBE against r²SCAN+rVV10": {"on_each_member's_sign": {"agree": 2, "disagree": 0}, "on_each_pair's_order": {"agree": 0, "disagree": 1}, "mean_difference": 0.695, "mean_absolute_difference_as_percent_of_the_mean_size": 63.2, "mean_absolute_difference_in_changes_between_members_as_percent_of_their_mean_size": 916.7}, "ωB97M-V on a cluster against r²SCAN+rVV10": {"on_each_member's_sign": {"agree": 2, "disagree": 0}, "on_each_pair's_order": {"agree": 0, "disagree": 1}, "mean_difference": 0.275, "mean_absolute_difference_as_percent_of_the_mean_size": 25.0, "mean_absolute_difference_in_changes_between_members_as_percent_of_their_mean_size": 183.3}}}, {"quantity": "the adsorption energy, in eV", "methods_and_checks": ["Plane-wave PAW DFT on slabs in VASP 6.6.1, with no zero-point terms. A learned potential proposed the structures, r²SCAN+rVV10 converged them, and any other method is a single point on those. Where 17 saddles from the same search were set against experiments, mostly for small molecules on silicon and metals, r²SCAN+rVV10's energy from the gas was off by 0.38 eV on average (70% of their mean size), and too low in 16. Against seven measured activation energies of eliminations from silanes, halodisilanes and germanes in the gas, r²SCAN+rVV10 with zero-point terms was off by 0.18 eV on average (8%), and missed our mark on the changes between like reactions (0.28 eV off, or about 100% of their mean size). On those molecules ωB97M-V (7%) and CCSD(T) (5%) met our marks. The highest step of one atom's removal didn't predict the measured activation energies of eight whole etches of Si and SiO₂, and missed our mark. Three of those, all by halogens or their atoms, had a stage for which no path to a stable product was found, and the other five were off by 0.8 eV on average (about 80%). These checks, and any counts of repeated searches, are from calculations in our DFT code, another code. The quickest 26 of 28 steps that were searched afresh in both codes had the same sort of outcome, though in one a search found only a part of the path. Their r²SCAN+rVV10 barriers and other energies differed by a mean 0.018 eV (under 2%), and by at most 0.05 eV but for two reaction energies (0.13 and 0.28 eV), whose searches probably found different products. The other 2 weren't compared. RPBE has no dispersion term, so can put a state that dispersion binds, as it does a large adsorbed molecule, far too high. The methods' agreement is therefore also counted without it. A value “on a cluster” is a hybrid's on the slab, corrected to the named method on a cluster that is cut from it, and so isn't independent of that hybrid's."], "members": [{"member": "H₂O", "note": "Its own record lists a doubt.", "r²SCAN+rVV10": -1.1, "HSE06-D3(BJ)": -1.03, "rev-vdW-DF2": -1.03, "RPBE": -0.41, "ωB97M-V on a cluster": -1.0}, {"member": "none", "note": "Its own record lists a doubt.", "r²SCAN+rVV10": -0.52, "HSE06-D3(BJ)": -0.47, "rev-vdW-DF2": -0.48, "RPBE": -0.19, "ωB97M-V on a cluster": -0.46}], "agreement": {"margin": 0.03, "all methods but RPBE and ωB97M-V on a cluster": {"on_each_member's_sign": {"agree": 2, "disagree": 0}, "on_each_pair's_order": {"agree": 1, "disagree": 0}}, "all methods": {"on_each_member's_sign": {"agree": 2, "disagree": 0}, "on_each_pair's_order": {"agree": 1, "disagree": 0}}, "HSE06-D3(BJ) against r²SCAN+rVV10": {"on_each_member's_sign": {"agree": 2, "disagree": 0}, "on_each_pair's_order": {"agree": 1, "disagree": 0}, "mean_difference": 0.06, "mean_absolute_difference_as_percent_of_the_mean_size": 7.4, "mean_absolute_difference_in_changes_between_members_as_percent_of_their_mean_size": 3.4}, "rev-vdW-DF2 against r²SCAN+rVV10": {"on_each_member's_sign": {"agree": 2, "disagree": 0}, "on_each_pair's_order": {"agree": 1, "disagree": 0}, "mean_difference": 0.055, "mean_absolute_difference_as_percent_of_the_mean_size": 6.8, "mean_absolute_difference_in_changes_between_members_as_percent_of_their_mean_size": 5.2}, "RPBE against r²SCAN+rVV10": {"on_each_member's_sign": {"agree": 2, "disagree": 0}, "on_each_pair's_order": {"agree": 1, "disagree": 0}, "mean_difference": 0.51, "mean_absolute_difference_as_percent_of_the_mean_size": 63.0, "mean_absolute_difference_in_changes_between_members_as_percent_of_their_mean_size": 62.1}, "ωB97M-V on a cluster against r²SCAN+rVV10": {"on_each_member's_sign": {"agree": 2, "disagree": 0}, "on_each_pair's_order": {"agree": 1, "disagree": 0}, "mean_difference": 0.08, "mean_absolute_difference_as_percent_of_the_mean_size": 9.9, "mean_absolute_difference_in_changes_between_members_as_percent_of_their_mean_size": 6.9}}}, {"quantity": "the reaction energy, in eV", "methods_and_checks": ["Plane-wave PAW DFT on slabs in VASP 6.6.1, with no zero-point terms. A learned potential proposed the structures, r²SCAN+rVV10 converged them, and any other method is a single point on those. Where 17 saddles from the same search were set against experiments, mostly for small molecules on silicon and metals, r²SCAN+rVV10's energy from the gas was off by 0.38 eV on average (70% of their mean size), and too low in 16. Against seven measured activation energies of eliminations from silanes, halodisilanes and germanes in the gas, r²SCAN+rVV10 with zero-point terms was off by 0.18 eV on average (8%), and missed our mark on the changes between like reactions (0.28 eV off, or about 100% of their mean size). On those molecules ωB97M-V (7%) and CCSD(T) (5%) met our marks. The highest step of one atom's removal didn't predict the measured activation energies of eight whole etches of Si and SiO₂, and missed our mark. Three of those, all by halogens or their atoms, had a stage for which no path to a stable product was found, and the other five were off by 0.8 eV on average (about 80%). These checks, and any counts of repeated searches, are from calculations in our DFT code, another code. The quickest 26 of 28 steps that were searched afresh in both codes had the same sort of outcome, though in one a search found only a part of the path. Their r²SCAN+rVV10 barriers and other energies differed by a mean 0.018 eV (under 2%), and by at most 0.05 eV but for two reaction energies (0.13 and 0.28 eV), whose searches probably found different products. The other 2 weren't compared. RPBE has no dispersion term, so can put a state that dispersion binds, as it does a large adsorbed molecule, far too high. The methods' agreement is therefore also counted without it. A value “on a cluster” is a hybrid's on the slab, corrected to the named method on a cluster that is cut from it, and so isn't independent of that hybrid's. A relay comes back unchanged, so it can't change this energy. Any differences here only show which forms of the surface and the product each case's search found."], "members": [{"member": "H₂O", "note": "Its own record lists a doubt.", "r²SCAN+rVV10": 0.23, "HSE06-D3(BJ)": 0.37, "rev-vdW-DF2": 0.35, "RPBE": 0.75, "ωB97M-V on a cluster": 0.22}, {"member": "none", "note": "Its own record lists a doubt.", "r²SCAN+rVV10": 0.23, "HSE06-D3(BJ)": 0.38, "rev-vdW-DF2": 0.35, "RPBE": 0.78, "ωB97M-V on a cluster": 0.24}], "agreement": {"margin": 0.03, "all methods but RPBE and ωB97M-V on a cluster": {"on_each_member's_sign": {"agree": 2, "disagree": 0}, "on_each_pair's_order": {"agree": 0, "disagree": 0, "too_close_to_tell": 1}}, "all methods": {"on_each_member's_sign": {"agree": 2, "disagree": 0}, "on_each_pair's_order": {"agree": 0, "disagree": 0, "too_close_to_tell": 1}}, "HSE06-D3(BJ) against r²SCAN+rVV10": {"on_each_member's_sign": {"agree": 2, "disagree": 0}, "on_each_pair's_order": {"agree": 0, "disagree": 0, "too_close_to_tell": 1}, "mean_difference": 0.145, "mean_absolute_difference_as_percent_of_the_mean_size": 63.0, "mean_absolute_difference_in_changes_between_members_as_percent_of_their_mean_size": null}, "rev-vdW-DF2 against r²SCAN+rVV10": {"on_each_member's_sign": {"agree": 2, "disagree": 0}, "on_each_pair's_order": {"agree": 0, "disagree": 0, "too_close_to_tell": 1}, "mean_difference": 0.12, "mean_absolute_difference_as_percent_of_the_mean_size": 52.2, "mean_absolute_difference_in_changes_between_members_as_percent_of_their_mean_size": null}, "RPBE against r²SCAN+rVV10": {"on_each_member's_sign": {"agree": 2, "disagree": 0}, "on_each_pair's_order": {"agree": 0, "disagree": 0, "too_close_to_tell": 1}, "mean_difference": 0.535, "mean_absolute_difference_as_percent_of_the_mean_size": 232.6, "mean_absolute_difference_in_changes_between_members_as_percent_of_their_mean_size": null}, "ωB97M-V on a cluster against r²SCAN+rVV10": {"on_each_member's_sign": {"agree": 2, "disagree": 0}, "on_each_pair's_order": {"agree": 0, "disagree": 0, "too_close_to_tell": 1}, "mean_difference": 0.0, "mean_absolute_difference_as_percent_of_the_mean_size": 4.3, "mean_absolute_difference_in_changes_between_members_as_percent_of_their_mean_size": null}}}]}